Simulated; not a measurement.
{"formula": "Ag2Zn3F8", "space_group": "C2/m", "property": "point defect", "of": {"defect": "Zn vacancy", "site": ["Zn", "2a", 0, 0, 0]}, "method": {"name": "r²SCAN supercell at one k-point, searched from several starting structures in PBEsol, corrected for its size, and set against HSE06's band edges", "program": "VASP 6.6.1, with our DFT code for the band edges and the permittivity, and pydefect 0.10.1 for the correction", "known_error": "This sort of defect wasn't checked systematically, but donors' levels deeper than 0.1 eV were 0.4 eV from measured ones on average, and anion vacancies' 0.6 eV, and localised holes were up to 0.8 eV too deep; formation energies were 0.5 eV off for Schottky and Frenkel pairs, nearly all in halides, and a like calculation of neutral oxygen vacancies was 0.8 eV off."}, "notes": ["The remaining notes are on the crystal's structure and ground state.", "r²SCAN puts Cu's and Ag's filled d levels too high, so such a compound's gap is typically 1 to 2 eV too narrow, and can close."], "caution": "Some of these results are doubtful; see the notes after them.", "values": {"host_band_gap_eV": 3.6, "stable_charges": [0, -1, -2], "further_charges_may_be_stable": true, "transition_levels": [{"charges": "0/-1", "above_valence_band_eV": null, "below_conduction_band_eV": null}, {"charges": "-1/-2", "above_valence_band_eV": 2.81, "below_conduction_band_eV": 0.79, "kind": "hole localised at the defect"}], "formation_energy_with_fermi_level_at_valence_band_top_eV": {"0": null, "-1": 1.25, "-2": 4.06}, "formation_energy_with_fermi_level_in_mid_gap_eV": -0.55, "growth_for_these_energies": {"favours_the_defect": "most", "chemical_potentials_from_elements_at_0_K_eV": {"Zn": -4.54}, "in_equilibrium_with": ["the phases into which the crystal would decompose, in its place", "solid ZnF₂ from the Materials Project", "solid AgZnF₃ (structure by analogy)", "solid AgF₂ from the Materials Project"]}, "opposite_growth": {"chemical_potentials_from_elements_at_0_K_eV": {"Zn": -3.38}, "in_equilibrium_with": ["the phases into which the crystal would decompose, in its place", "solid ZnF₂ from the Materials Project", "solid AgZnF₃ (structure by analogy)", "solid Ag₂F from the Materials Project"], "adds_to_formation_energy_eV": 1.15}, "unpaired_electrons": {"-1": 1, "-2": 0}, "capture_of_a_carrier": {"charge_before": -1, "captures": "electron", "zero_phonon_line_eV": 0.79, "relaxation_energy_eV": 1.2, "mean_phonon_energy_meV": 44, "huang_rhys_factor": 27.6, "classical_barrier_to_nonradiative_capture_eV": 0.04, "emission_peak_if_radiative_eV": null, "emission_width_at_300_K_eV": null}}, "structure": {"cell": {"a": 10.942, "b": 6.244, "c": 5.277, "beta": 92.03}, "sites": [["Ag", "4i", 0.2786, 0, 0.9839], ["Zn", "2a", 0, 0, 0], ["Zn", "4h", 0, 0.2585, 0.5], ["F", "4i", 0.0974, 0, 0.6749], ["F", "4i", 0.3969, 0, 0.3633], ["F", "8j", 0.0988, 0.223, 0.1886]], "relaxed_in": "r²SCAN", "starting_structure": "a calculated one from the Alexandria database"}, "ground_state": {"method": "r²SCAN", "program": "our DFT code", "energy_above_hull_meV_per_atom": 57, "magnetic_order": "none"}, "notes_on_the_results": {"notes": ["Charges from +2 to −2 were calculated, in a supercell of 78 atoms whose images lie 10.6 Å apart. There, at one mean-value k-point, away from Γ, VASP relaxed 29 defect structures with PBEsol, and then, with r²SCAN, the best at each charge that the defect held. A relaxation stops, often at its first step in the second functional, once it is predicted to gain under 4 meV more in the first or 8 meV in the second, and that gain is counted. One that runs out of steps may have up to 50 meV left. The size correction (after Kumagai and Oba) uses a static permittivity of 6.9 to 8.3 by axis. Of two sites it is on the one that is lowest at a charge of −2, by 0.19 eV in PBEsol. Its other charges were started only there, and on another site its levels may differ.", "Aligned by the mean electrostatic potential, HSE06's valence-band top lies 1.08 eV below r²SCAN's, and its conduction-band bottom 0.55 eV above r²SCAN's, whose gap is 1.97 eV with the supercell's settings. Unless it is said below, a deep level stays put while those edges move, so its depth changes by that edge's shift.", "The level (0/−1) isn't given: a further hole may well be held like the one before it, but this method can't show how deeply. At the level (−1/−2) the hole is localised on a single Ag (one with 6 F neighbours). Its energy is taken from the orbital that it empties, in the distorted cell with that orbital filled, since r²SCAN would spread it out, and moves with the valence-band top from r²SCAN to HSE06. It isn't known whether the defect can turn positive.", "At a charge of −2, its 6 nearest F (at first 2.01 to 2.05 Å away) move by up to 0.3 Å outwards. At a charge of −1 the defect has the localised hole. 80% of its orbital is on one Ag, with 7% on one F nearby. The Ag's 6 bonds to F, of 2.41 to 2.58 Å, shorten by between 0.02 and 0.33 Å.", "These energies put the crystal 57 meV per atom above its competing phases of other formulas, so it is taken as level with them, which narrows the chemical potentials' range or fixes them.", "At a charge of −1 the defect can capture an electron from the conduction-band bottom, which frees 0.79 eV. The atoms then move, by 6.6 amu^½ Å in mass-weighted distance, and give 1.20 eV to phonons, which is more than that, so it gives off no light. Of that relaxation, 0.40 eV is the correction for the cell's size, mostly for the ions' polarisation beyond it. The motion and its forces are only those within the cell. By the forces that set off that motion, the phonons' mean energy is 44 meV, and so the Huang–Rhys factor is 28. The two states' parabolas cross 0.04 eV up, which is the classical barrier to capture without light. Any error in HSE06's gap passes into these energies. Stiff modes rule the phonons' mean energy, so the Huang–Rhys factor is a lower bound. In our tests in GaN, this method's emission peaks were 0.15 to 0.9 eV too low.", "At a charge of +2 at least one starting structure didn't settle, or rearranged the whole cell, and is left out. At a charge of 0 or above, the vacancy's holes can bond the anions around it in many ways. So further starting structures brought those anions together, or moved one towards the empty site. The most promising new structures, if any, were also relaxed in r²SCAN, and count where it finds them clearly lower. A still lower one isn't ruled out.", "These further numbers aren't settled. A state at a charge of 0 isn't counted, since this method can't put a further, loosely held hole on the same footing as the trapped first one. If it is counted, then by r²SCAN's own states, at +2, 0, −1 and −2, without the trapped one, (0/−1) lies 1.38 eV above the valence-band top.", "With the Fermi level at the valence-band top, Ag on Zn's site and a distant vacancy of Ag together cost 2.0 eV less, so there this vacancy may turn into such a pair. By this method a hole also traps itself in the perfect crystal, by 1.35 eV, so no more than the rest of its depth binds it to the defect.", "These numbers aren't settled, and are only for information. With the Fermi level at the valence-band top, the formation energy came out at 1.00 eV or less at a charge of 0. A bound isn't a run's energy, but that of the next charge with a weakly bound carrier added.", "F₂ is taken as no richer than at 1000 K and 1 bar, and all else is at 0 K. With the Fermi level less than 2.35 eV below the conduction-band bottom its energy is below zero, so it would form until it had pushed the Fermi level back. No growth is in equilibrium with so unstable a crystal. Its own atoms' chemical potentials are on average 0.06 eV higher than those that are used, and one element's may be many times that, which would shift the formation energies, but not the levels.", "HSE06 often makes so wide a gap too narrow, by a few tenths of an eV or, in the widest, by over 2 eV, so levels may lie further from one edge or both than is given, and one just inside the true gap may be missed. The edges' error also passes into the formation energies of charged states, and of those with a shallow or localised carrier."]}, "run_times": {"this_property": ["Our DFT code, r²SCAN single point (13 atoms, 50 k-points): 7 s on 4 vCPUs (Intel Xeon).", "Our DFT code, HSE06 single point (13 atoms, 50 k-points): 31 s on 16 vCPUs (AMD EPYC).", "Our DFT code, r²SCAN single point with band energies (13 atoms, 135 k-points, bands at 4 k-points): 11 s on 4 vCPUs (Intel Xeon).", "Our DFT code, r²SCAN DFPT Γ-point phonons, permittivity and Born charges with their ground state (13 atoms, 90 k-points, further k-points of its own for the field's response): 63 s on 16 vCPUs (Intel Xeon).", "pydefect, finite-size charge corrections, 26 runs: 2 to 5 s each on 4 vCPUs, summing to 74 s.", "Its runs, timed or not, include those on the perfect crystal, and any on an element, but not those behind its hull of competing phases."]}}